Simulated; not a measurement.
{"formula": "Al2O3", "space_group": "Pna2_1", "property": "electric field gradients and quadrupole couplings", "method": {"name": "r²SCAN", "program": "dft", "known_error": "In our tests on 74 crystals, 83 quadrupole couplings of various elements lay typically 10% from the measured ones, and within 25% four times in five, though small ones can be far off."}, "notes": ["The gradients are for atoms at rest. Vzz is the tensor's principal value of largest size. A coupling is the size of eQVzz/h, for the isotope's tabulated quadrupole moment Q (Stone, IAEA, INDC(NDS)-0833, 2021). A site's number counts its element's sites in the structure's order.", "The remaining notes are on the crystal's structure and ground state.", "A real form can lie above another if it is made at high pressure or temperature. DFT can also misrank two forms, as r²SCAN puts rutile above anatase, and hcp Co above bcc.", "The gap in r²SCAN is typically 20 to 30% too narrow, by our tests."], "caution": "Some of these results are doubtful; see the notes after them.", "structure": {"cell": {"a": 4.837, "b": 8.311, "c": 8.937}, "sites": [["Al", "4a", 0.1733, 0.0305, 0], ["Al", "4a", 0.1838, 0.66, 0.0098], ["Al", "4a", 0.1862, 0.346, 0.788], ["Al", "4a", 0.1771, 0.3476, 0.2007], ["O", "4a", 0.0206, 0.8243, 0.1288], ["O", "4a", 0.0214, 0.4881, 0.6353], ["O", "4a", 0.0186, 0.1685, 0.1411], ["O", "4a", 0.1566, 0.6686, 0.3742], ["O", "4a", 0.1568, 0.999, 0.4053], ["O", "4a", 0.1566, 0.3388, 0.3996]], "relaxed_in": "r²SCAN", "starting_structure": "a measured one from the Crystallography Open Database"}, "values": {"sites": {"Al1": {"Vzz_1e21_V_per_m2": 1.35, "asymmetry": 0.92, "Vzz_axis": "at 54° to its shortest bond (to O)", "isotope": "27Al", "quadrupole_coupling_size_MHz": 4.78, "highest_NQR_line_MHz": 1.28}, "Al2": {"Vzz_1e21_V_per_m2": -2.51, "asymmetry": 0.27, "Vzz_axis": "towards a neighbouring O", "isotope": "27Al", "quadrupole_coupling_size_MHz": 8.89, "highest_NQR_line_MHz": 2.63}, "Al3": {"Vzz_1e21_V_per_m2": 1.27, "asymmetry": 0.71, "Vzz_axis": "at 35° to its shortest bond (to O)", "isotope": "27Al", "quadrupole_coupling_size_MHz": 4.5, "highest_NQR_line_MHz": 1.25}, "Al4": {"Vzz_1e21_V_per_m2": -1.18, "asymmetry": 0.28, "Vzz_axis": "at 22° to its shortest bond (to O)", "isotope": "27Al", "quadrupole_coupling_size_MHz": 4.18, "highest_NQR_line_MHz": 1.23}, "O1": {"Vzz_1e21_V_per_m2": 2.48, "asymmetry": 0.54, "isotope": "17O", "quadrupole_coupling_size_MHz": 1.53, "highest_NQR_line_MHz": 0.438}, "O2": {"Vzz_1e21_V_per_m2": 1.58, "asymmetry": 0.28, "isotope": "17O", "quadrupole_coupling_size_MHz": 0.979, "highest_NQR_line_MHz": 0.289}, "O3": {"Vzz_1e21_V_per_m2": -6.35, "asymmetry": 0.15, "isotope": "17O", "quadrupole_coupling_size_MHz": 3.93, "highest_NQR_line_MHz": 1.17}, "O4": {"Vzz_1e21_V_per_m2": -5.67, "asymmetry": 0.42, "isotope": "17O", "quadrupole_coupling_size_MHz": 3.51, "highest_NQR_line_MHz": 1.02}, "O5": {"Vzz_1e21_V_per_m2": -5.5, "asymmetry": 0.39, "isotope": "17O", "quadrupole_coupling_size_MHz": 3.41, "highest_NQR_line_MHz": 0.994}, "O6": {"Vzz_1e21_V_per_m2": 1.69, "asymmetry": 0.23, "isotope": "17O", "quadrupole_coupling_size_MHz": 1.05, "highest_NQR_line_MHz": 0.311}}}, "ground_state": {"method": "r²SCAN", "program": "dft", "energy_above_hull_meV_per_atom": 24, "magnetic_order": "none"}, "notes_on_the_results": {"notes": ["By Löwdin's projections, Al1's p orbital along the axis of Vzz holds 0.39 electrons, and the two across it 0.41 each on average; Al2's p orbital along the axis of Vzz holds 0.43 electrons, and the two across it 0.41 each on average; Al3's p orbital along the axis of Vzz holds 0.40 electrons, and the two across it 0.41 each on average. These counts move charge from anions to cations, so they compare only between sites with like neighbours, and to about 0.03 electron. So small an imbalance says little about the gradient.", "Where the asymmetry is near 1, Vzz's sign and axis say little.", "The remaining notes are on the crystal's structure and ground state.", "The crystal lies 24 meV per atom above another structure of this formula, a measured one (COD 2300448) in space group R-3c."]}, "run_times": {"this_property": ["r²SCAN single point with electric field gradients (40 atoms, 108 k-points): 7 s on 16 vCPUs (AMD EPYC).", "r²SCAN single point (40 atoms, 108 k-points): 33 s on 16 vCPUs (Intel Xeon).", "Together these used 11 vCPU-minutes."]}}